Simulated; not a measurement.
{"formula": "W2RhIr9", "space_group": "P4/mmm", "property": "Bader charges", "method": {"name": "r²SCAN, with Bader's analysis of the density", "program": "our DFT code", "known_error": "In our tests on over 100 crystals, our DFT code's and VASP's mean charges of an element differed by 0.01 e in the median, and by about 0.3 e at most, in perchlorates, where our DFT code's match a calculation with all the electrons."}, "notes": ["Sites are numbered by element in the order of the structure's list, and are given only where an element's atoms differ by 0.05 e or more.", "A Bader charge is not an oxidation state: in a salt it's usually smaller, and in an alloy it also counts how the atoms share the space.", "Our own script averages the atoms' charges, and gives any maximum of the density on a bond between two like atoms of a non-metal or metalloid to those atoms.", "Electrons between the atoms, as in an electride, count as an atom's unless the density has a maximum there.", "The values leave out spin–orbit coupling."], "structure": {"cell": {"a": 3.866, "c": 11.54}, "sites": [["W", "2g", 0, 0, 0.3276], ["Rh", "1a", 0, 0, 0], ["Ir", "1c", 0.5, 0.5, 0], ["Ir", "2e", 0, 0.5, 0.5], ["Ir", "2h", 0.5, 0.5, 0.3342], ["Ir", "4i", 0, 0.5, 0.1696]], "relaxed_in": "r²SCAN", "starting_structure": "a calculated one from the Alexandria database"}, "values": {"mean_charges_e": {"W": 1.36, "Rh": 0.1, "Ir": -0.31}, "charges_of_unlike_sites_e": {"Ir1": -0.13, "Ir2": -0.42, "Ir3": -0.4, "Ir4": -0.26}, "mean_basin_volumes_Å3": {"W": 11.8, "Rh": 13.2, "Ir": 15.1}}, "ground_state": {"method": "r²SCAN", "program": "our DFT code", "energy_above_hull_meV_per_atom": 24, "magnetic_order": "none"}, "run_times": {"this_property": ["Our DFT code, r²SCAN single point with Bader charges (12 atoms, 486 k-points): 46 s on 4 vCPUs (Intel Xeon)."]}}